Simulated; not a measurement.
{"film": "amorphous InGaZnO₄ (cooled at 270 K/ps)", "defect": "an oxygen vacancy", "method": "Plane-wave PAW DFT in VASP 6.6.1, with the potentials In_d, Ga_d_GW, Zn, O and H, at 450 eV, in a periodic amorphous cell of about 72 metal atoms, made self-consistent at the one k-point (¼, ¼, ¼). Each run begins with a rough one in PBEsol, which in a charged cell gives a BRMIX warning, as it starts from neutral atoms. Every run is a single point at a structure that r²SCAN relaxed in our DFT code, in a cell that a learned potential had quenched. A defect's structure is a minimum from a search about one site. It needn't be the lowest there, nor its charge the stable one. The cell has one defect for about 100 O, and a uniform background cancels any charge. Its O are matched to the perfect film's by the least movement, which also names any vacant site, and a distance from the defect is from the nearest of that site and its H. r²SCAN and LAK are meta-GGAs, and HSE06 is a screened hybrid. A shift is a core electron's binding energy, as XPS sees it, less its element's mean in the perfect cell. An initial-state shift has no hole, and is that of the depth of r²SCAN's 1s level, for the metals too. A shift with the hole comes from the cost in total energy of taking an electron from one atom's O 1s, In 3d, Ga 2p or Zn 2p shell and out of the cell, while the valence electrons relax, without spin, and the atoms and the other core electrons are held. That cost less the 1s level's depth is set against its mean over eight O, or two atoms of that metal, drawn at random from the perfect cell, and the difference is added to the initial-state shift. A defect's cell is aligned with the perfect one on the levels of the half of the atoms that lie furthest from the defect. The atoms described are any hydroxyl's O, the nearest metal to any H on metal and, where electrons are trapped, the nearby metal or pair of metals whose spheres gain most s electrons in r²SCAN. Beside an H, those must also match the metals that hold the electrons in our DFT code. If that leaves no O or no metal, the most changed one is added, which is that within 4 Å whose 1s level the defect moves most, up or down. In, Ga and Zn count as bonded to O within 2.65, 2.35 and 2.5 Å, and to H within 2.45, 2.2 and 2.25, and H to O within 1.3.", "film's_making": "The film is modelled by 8 cubic, periodic and stoichiometric cells of 168 atoms, with no surface and no hydrogen of their own. A learned potential cooled each from a melt, at 270 K/ps from 1,900 to 700 K, at no pressure. r²SCAN relaxed the cells to zero pressure, though a cube keeps a shear stress of about 1 GPa, and aged them: it put a vacancy (neutral, and +2) or a proton at each O, or a hydride beside each metal atom, relaxed, undid that and relaxed again, and kept any form that was over 0.04 eV lower with no O–O or metal–metal bond. A wider search can still find lower ones. A sputtered or ALD film isn't made so, and its structure may differ.", "known_errors": "An initial-state shift can have the wrong sign beside a defect: in our first 450 or so defects, r²SCAN's hole added 0.4 to 1.0 eV at a hydroxyl, and took 0.3 to 1.0 eV from a metal with trapped electrons, 0.2 ± 0.1 from a hydride's metal and 0.1 ± 0.2 from an O beside a vacancy. Beside a charged defect that was alone, with no free carriers, the shifts would be roughly 0.2 eV higher for each positive charge and lower for each negative one, which can be 100% of them, and that isn't added. The few drawn atoms leave the zero of the shifts with a hole unsure by about 0.04 eV, or 8% of a shift of 0.5 eV. In five defects' cells, a cutoff of 600 eV or four k-points moved r²SCAN's shifts by at most 0.01 eV, or 2% of their mean size. Between gases, such shifts were within about 5% of those of PySCF with all electrons, though each metal had only two or three gases. No larger cell was tried, and no second code has repeated a film.", "lab_check": "Against hydroxyls' measured O 1s shifts in eight crystalline hydroxides and oxyhydroxides, r²SCAN's were 14% (0.16 eV) off on average, mostly too small, which passes our bar of 25%. LAK's and HSE06's were 12% off. In amorphous InGaZnO₄, ZnGa₂O₄ and ZnAl₂O₄, seven separations of O 1s from a metal's line, less the same in that metal's own oxide, were 92% (0.23 eV) off in r²SCAN, which misses that bar, though the sources themselves scatter by 0.1 to 0.3 eV. The shifts of metal–metal bonds in GaSe and InSe had the right sign and were 33% too small, but are too few for a test. No shift at a vacancy or a hydride was checked.", "series": "XPS shifts: oxygen vacancies in amorphous InGaZnO₄ (cooled at 270 K/ps)", "cell": {"name": "cell 6, site 136", "atoms_with_no_defect": "In24 Ga24 Zn24 O96", "side_Å": 12.91, "film's_density_g/cm³": 5.75}, "charge": "0", "metals_about_the_vacant_site_in_the_perfect_film": "InGa2", "atoms_within_4_Å_of_the_defect_or_described_below,_by_their_numbers_in_this_cell,_xyz_in_Å": "the vacant site: 0.00 0.00 0.00; Ga 40: -0.29 0.54 1.30; Ga 44: 0.51 1.00 -0.97; O 84: -1.92 -0.46 1.20; In 10: -1.65 -1.48 -0.69; O 75: -0.17 -2.59 0.28; O 116: -0.90 -0.50 -2.42; O 120: 0.33 -0.39 2.74; O 86: 1.33 2.52 -0.01; O 125: -0.65 2.23 -1.94; O 137: -0.57 2.17 2.12; O 117: 1.69 1.07 -2.41; In 5: 0.94 -2.33 2.20; O 114: -3.32 -0.10 -1.06; O 87: 2.82 -1.71 1.33; In 22: -2.43 1.17 -2.48; Zn 61: -3.60 0.48 0.87; Zn 70: -1.98 -1.88 2.58; Zn 67: 1.21 -3.77 -0.49", "about_this_form": ["The perfect film here is a lower form of the cell, to which the search for this defect led, though the drawn atoms are the first form's.", "The film doesn't go back once this defect is undone, so its changes include a lasting rearrangement."], "atoms": [{"line": "O 1s of atom 117", "is": "the most changed O within 4 Å", "neighbours_(and_how_many_O_each_metal_has)": "Ga at 1.86 Å (5 O), Ga at 1.86 Å (3 O), Ga at 2.16 Å (5 O)", "from_the_defect_Å": 3.13, "in_the_perfect_film": "Ga at 1.78 Å (4 O), Ga at 1.79 Å (5 O)", "moved_from_there_Å": 0.59, "initial-state_shift_in_r²SCAN_eV": 0.11, "of_which_the_change_from_the_perfect_film_eV": 0.77, "shift_with_the_hole_eV": {"r²SCAN": 0.17, "LAK": 0.19, "HSE06": 0.18}}, {"line": "Ga 2p of atom 44", "is": "a metal with a share of the trapped electrons", "neighbours": "O at 1.86, 1.95 and 1.98 Å; nearest metal Ga at 2.45 Å", "from_the_defect_Å": 1.48, "in_the_perfect_film": "O at 1.78, 1.79, 1.88 and 1.94 Å; nearest metal Ga at 2.95 Å", "moved_from_there_Å": 0.37, "s_electrons_gained_in_r²SCAN": 0.11, "initial-state_shift_in_r²SCAN_eV": 0.49, "of_which_the_change_from_the_perfect_film_eV": 0.78, "shift_with_the_hole_eV": {"r²SCAN": 0.08, "LAK": 0.07, "HSE06": 0.06}}, {"line": "Ga 2p of atom 40", "is": "a metal with a share of the trapped electrons", "neighbours": "O at 1.83, 1.84 and 1.91 Å; nearest metal Ga at 2.45 Å", "from_the_defect_Å": 1.44, "in_the_perfect_film": "O at 1.80, 1.81, 1.82 and 1.89 Å; nearest metal In at 3.08 Å", "moved_from_there_Å": 0.47, "s_electrons_gained_in_r²SCAN": 0.06, "initial-state_shift_in_r²SCAN_eV": 0.08, "of_which_the_change_from_the_perfect_film_eV": 0.39, "shift_with_the_hole_eV": {"r²SCAN": -0.33, "LAK": -0.4, "HSE06": -0.38}}], "other_atoms_within_4_Å": {"columns": "the atom (and its neighbours), its distance from the defect in Å, its initial-state shift in r²SCAN, and the change in that from the perfect film, in eV", "rows": ["O 84 (InGaZn2) 2.31 0.32 0.25", "In 10 (5 O, was 6 O) 2.32 0.36 0.36", "O 75 (In3Zn) 2.61 -0.10 0.25", "O 116 (In2Ga) 2.63 0.61 0.56", "O 120 (In2Ga) 2.79 -0.24 0.02", "O 86 (InGa2) 2.85 0.14 -0.01", "O 125 (InGa2Zn, was InGa2) 3.03 0.60 0.26", "O 137 (In2Ga) 3.09 -0.24 -0.08", "In 5 (6 O) 3.34 -0.33 -0.05", "O 114 (In2GaZn) 3.48 0.53 0.14", "O 87 (In2GaZn) 3.56 -0.01 -0.08", "In 22 (5 O) 3.66 0.92 0.30", "Zn 61 (4 O) 3.74 -0.01 -0.04", "Zn 70 (4 O) 3.76 -0.13 0.25", "Zn 67 (4 O) 3.99 -0.14 0.01"]}, "initial-state_shifts_in_r²SCAN_of_the_cell's_95_O": {"mean_change_from_the_perfect_film_of_the_10_within_4_Å_eV": 0.21, "greatest_eV": {"here": 0.7, "at_the_same_sites_in_the_perfect_film": 0.73}, "number_over_+0.8_eV": {"here": 0, "at_the_same_sites_in_the_perfect_film": 0}}, "mean_seconds_for_one_hole_on_16_vCPUs,_with_the_last_two_starting_from_r²SCAN's_orbitals": {"the start in PBEsol": 297, "r²SCAN": 478, "LAK": 516, "HSE06": 2843}, "run_times": ["r²SCAN ground state, with core levels and field gradients, in VASP, 2 runs (167 to 168 atoms): 804 to 823 s each on 16 vCPUs (AMD EPYC).", "single points with a core hole in r²SCAN, then LAK, then HSE06, in VASP, 3 runs (167 atoms): 3,884 to 4,640 s each on 16 vCPUs (AMD EPYC).", "LAK ground state, with core levels and field gradients, in VASP (167 atoms): 942 s on 16 vCPUs (Intel Xeon).", "HSE06 ground state, with core levels and field gradients, in VASP (167 atoms): 3,600 s on 16 vCPUs (AMD EPYC)."]}